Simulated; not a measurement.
{"material": "amorphous SiO₂/largely crystalline HfO₂ with an oxide layer of 50% Ca and 50% Mg", "family": "dipole layers between amorphous silica and largely crystalline hafnia", "design": {"dopant": "Mg", "codopant": "Ca", "share": 50}, "added_cations_1e14_per_cm2": {"Ca": 3.63, "Mg": 3.63}, "method": "Learned potentials made this structure. NEP89 quenched the two films, and PET-MAD relaxed them, and then, with every mass set to 25 u, melted the middle of the stack at 5000 K, held it at 3200 K for 4.5 ps, cooled it to 1400 K in 9 ps and then to 100 K, and relaxed it. r²SCAN at 500 eV (PAW, Γ point, dipole correction) then relaxed it for up to 12 steps, towards 0.12 eV/Å. Atoms tagged 0 stayed where the potentials put them, and those tagged 2 moved as one body. The undoped stacks' and crystalline oxides' values were calculated beforehand in the DFT code, with the same PAW files. A threshold shift is the vacuum step of a blank, which is the same stack with a layer of HfO₂, less this stack's.", "check_against_measurements": "This method missed its check: for six elements, differences between mean shifts were 0.32 V off, where 0.25 was allowed and predicting no change gives 0.44. That supports a large change's direction, and not its size. The other quantities are unchecked. No measured shift was compared for Ca.", "limits": "There is no silicon channel, gate metal or fixed charge, and the layer was put at the interface by hand. The potentials have no explicit long-range electrostatics. PET-MAD's energies favour large dipoles more than r²SCAN's do, so it probably exaggerates differences between layers. The slab's free faces can set its gap. The melt's height is fixed by an assumed volume for each oxide, which the added thickness mostly repeats.", "note": "This is one small glass. Its step scatters from glass to glass by 0.6 to 1.2 V, depending on the layer, so only the mean of many is a prediction. A state's shares are as the DFT code divides it among the atoms, and another division would give other shares.", "zero_of_the_shifts": "The blank only adds HfO₂ to HfO₂, which should shift nothing, yet its vacuum step lies 0.26 ± 0.05 V from that of the stack with no layer, for an unknown cause. So the zero of these shifts is unsure by about that much, and those from the blank were mostly more negative than the measured ones.", "threshold_shift_of_all_cells_V": {"mean": -0.598, "standard_error": 0.076, "cells": 128, "mean_from_the_stack_with_no_layer": -0.333}, "r2SCAN": {"vacuum_step_hafnia_less_silica_eV": 0.22, "slab_gap_eV": 3.495, "highest_filled_state_shares": {"O": 0.92, "Si": 0.0, "Hf": 0.0, "Mg": 0.0, "Ca": 0.08}, "lowest_empty_state_shares": {"O": 0.69, "Si": 0.24, "Hf": 0.01, "Mg": 0.03, "Ca": 0.03}, "threshold_shift_V": -1.634, "largest_force_left_eV_per_angstrom": 0.078, "dopants": {"Ca": {"effective_coordination_number": 3.9, "oxygen_bond_angstrom": 2.317, "share_of_its_oxygens_on_Si": 0.53, "share_of_its_oxygens_on_Hf": 0.53}, "Mg": {"effective_coordination_number": 4.36, "oxygen_bond_angstrom": 2.035, "share_of_its_oxygens_on_Si": 0.75, "share_of_its_oxygens_on_Hf": 0.5}}, "Si_O_Si_bridges": 41, "oxygens_on_one_Si": 14, "O_O_bonds": 0}, "structure_from_the_learned_potentials": {"cell_angstrom": [10.5, 10.5, 28.0], "elements": "O O O O O Si Si O Si Si Si O Si Si O O O Si O Si Si O O Si Si Si O O O O O Si O O O O O O O O Si O O O Si O O O O O O O O Si O O O Si Si O Si Si Si O Si O Si O O O O O Hf O O O Hf O Hf O O O O O O O Hf O O O Hf Hf O O O O Hf O O O O O O Hf Hf O Hf O Hf O O Hf O O Hf Hf O O Hf O Hf O Hf O Hf O Hf O O Hf O Hf O O Hf O O O O O O O Hf Hf Mg O Ca O O Ca Mg O O Mg O Ca Ca O O Mg", "tags": "1010110000001111001011010011000100110011101000010101110010110100101101102112222212121122122122212121111111122221112221122112111222121212212112111111111111111111", "positions_angstrom": [[9.244, 7.603, 10.175], [6.463, 9.793, 5.077], [0.561, 6.032, 14.9], [7.145, 3.904, 5.458], [2.46, 6.808, 16.601], [9.473, 0.73, 8.926], [5.062, 9.721, 5.915], [4.737, 3.018, 6.001], [2.286, 0.317, 5.994], [1.471, 7.931, 7.264], [6.609, 5.971, 8.35], [3.157, 4.156, 7.731], [2.162, 7.285, 9.99], [7.752, 7.211, 13.279], [1.248, 7.935, 8.829], [5.126, 5.663, 15.906], [5.326, 6.929, 7.976], [5.747, 4.28, 6.193], [2.559, 7.476, 14.146], [3.699, 2.698, 7.191], [10.279, 8.711, 10.869], [4.906, 2.249, 11.047], [3.79, 0.089, 5.359], [2.165, 6.215, 15.124], [8.681, 3.822, 6.026], [6.807, 9.943, 8.344], [10.15, 10.037, 9.84], [4.81, 9.286, 11.875], [4.597, 8.189, 5.805], [6.177, 4.528, 7.743], [0.676, 4.201, 8.37], [3.878, 1.851, 9.898], [8.748, 3.639, 7.646], [8.982, 10.395, 5.138], [8.899, 7.382, 14.4], [6.993, 6.084, 9.911], [1.889, 9.407, 6.706], [8.011, 6.479, 7.629], [9.763, 2.213, 9.594], [7.829, 0.547, 8.983], [2.18, 4.25, 9.029], [4.516, 2.015, 8.41], [4.806, 1.111, 13.459], [9.978, 0.842, 7.354], [9.97, 1.032, 5.738], [5.452, 10.163, 7.454], [8.366, 7.775, 5.315], [2.578, 2.914, 9.926], [2.732, 6.909, 7.011], [3.599, 8.024, 9.931], [0.962, 0.732, 5.13], [2.315, 2.267, 15.138], [3.574, 0.226, 9.981], [4.406, 9.366, 10.354], [9.45, 2.54, 5.379], [2.49, 1.681, 6.868], [4.827, 3.018, 15.485], [7.912, 9.303, 5.656], [5.695, 1.967, 12.48], [6.036, 9.4, 9.723], [9.066, 6.73, 6.37], [8.509, 6.194, 10.529], [4.341, 6.862, 6.666], [4.889, 5.607, 5.761], [3.221, 3.504, 15.53], [9.337, 5.275, 5.688], [9.727, 3.71, 8.924], [7.127, 1.227, 12.143], [0.046, 7.358, 6.7], [2.333, 5.664, 9.855], [9.258, 4.79, 10.077], [7.828, 9.237, 7.29], [9.598, 9.424, 21.383], [9.765, 7.585, 17.237], [1.443, 2.477, 19.2], [0.211, 0.674, 21.104], [6.93, 7.673, 22.474], [5.778, 2.424, 22.913], [4.339, 2.422, 21.394], [2.97, 9.415, 22.856], [9.453, 9.44, 19.182], [0.526, 5.924, 22.919], [9.997, 9.111, 12.388], [5.779, 5.927, 22.913], [3.809, 0.925, 17.191], [9.419, 5.903, 19.335], [6.931, 4.174, 22.479], [2.969, 5.918, 22.867], [4.07, 9.753, 19.267], [0.212, 4.172, 21.107], [9.596, 2.424, 21.386], [2.752, 7.327, 18.678], [2.933, 0.672, 20.908], [5.459, 4.172, 21.097], [2.97, 2.414, 22.872], [9.527, 1.811, 14.198], [9.597, 5.924, 21.382], [3.186, 3.824, 17.142], [0.527, 2.421, 22.923], [2.908, 4.838, 14.671], [8.834, 2.379, 19.107], [9.528, 4.318, 17.111], [6.963, 9.152, 18.383], [2.383, 4.154, 18.984], [5.631, 6.001, 17.782], [4.08, 5.677, 19.182], [0.027, 9.497, 17.192], [5.46, 7.67, 21.088], [4.342, 5.92, 21.393], [2.936, 7.66, 20.908], [8.218, 2.428, 22.851], [8.285, 7.532, 18.732], [8.94, 0.229, 16.814], [1.482, 5.88, 18.944], [1.679, 7.669, 22.493], [1.677, 4.169, 22.499], [8.186, 4.174, 20.894], [4.303, 9.509, 15.634], [5.072, 2.564, 17.584], [8.186, 0.678, 20.894], [6.927, 0.674, 22.477], [6.923, 6.038, 19.308], [2.466, 0.787, 18.744], [8.218, 9.424, 22.844], [9.253, 5.969, 15.982], [0.983, 0.765, 17.419], [8.128, 0.505, 18.631], [2.934, 4.162, 20.915], [0.528, 9.422, 22.92], [4.343, 9.42, 21.385], [6.331, 6.475, 13.624], [1.679, 0.67, 22.495], [4.071, 2.496, 19.285], [0.214, 7.674, 21.099], [8.286, 4.331, 18.745], [5.779, 9.424, 22.907], [8.218, 5.928, 22.846], [1.909, 9.058, 18.023], [8.188, 7.672, 20.892], [6.334, 1.041, 17.785], [7.533, 6.519, 16.989], [5.457, 0.674, 21.092], [6.181, 4.697, 14.594], [5.132, 9.703, 17.612], [3.831, 0.923, 15.062], [7.302, 8.718, 12.947], [9.003, 10.25, 14.159], [0.63, 9.218, 15.298], [8.103, 4.661, 14.783], [0.001, 2.316, 16.089], [2.514, 8.706, 15.872], [6.178, 3.446, 13.006], [6.46, 3.967, 17.792], [0.413, 7.884, 13.8], [1.204, 7.826, 11.196], [4.802, 8.203, 13.809], [8.547, 3.089, 12.88], [4.63, 7.749, 17.753], [8.408, 6.182, 12.136], [6.686, 9.925, 11.654]]}, "structure_after_r2SCAN": {"cell_angstrom": [10.5, 10.5, 28.0], "elements": "O O O O O Si Si O Si Si Si O Si Si O O O Si O Si Si O O Si Si Si O O O O O Si O O O O O O O O Si O O O Si O O O O O O O O Si O O O Si Si O Si Si Si O Si O Si O O O O O Hf O O O Hf O Hf O O O O O O O Hf O O O Hf Hf O O O O Hf O O O O O O Hf Hf O Hf O Hf O O Hf O O Hf Hf O O Hf O Hf O Hf O Hf O Hf O O Hf O Hf O O Hf O O O O O O O Hf Hf Mg O Ca O O Ca Mg O O Mg O Ca Ca O O Mg", "tags": "1010110000001111001011010011000100110011101000010101110010110100101101102112222212121122122122212121111111122221112221122112111222121212212112111111111111111111", "positions_angstrom": [[9.244, 7.596, 10.185], [6.463, 9.793, 5.077], [0.487, 6.029, 14.946], [7.145, 3.904, 5.458], [2.394, 6.799, 16.637], [9.471, 0.731, 8.931], [5.062, 9.721, 5.915], [4.737, 3.018, 6.001], [2.286, 0.317, 5.994], [1.471, 7.931, 7.264], [6.609, 5.971, 8.35], [3.157, 4.156, 7.731], [2.151, 7.288, 9.988], [7.688, 7.199, 13.283], [1.248, 7.94, 8.822], [5.054, 5.719, 15.9], [5.326, 6.929, 7.976], [5.747, 4.28, 6.193], [2.472, 7.482, 14.18], [3.699, 2.698, 7.191], [10.262, 8.712, 10.896], [4.842, 2.227, 11.056], [3.79, 0.089, 5.359], [2.092, 6.216, 15.163], [8.681, 3.822, 6.026], [6.807, 9.943, 8.344], [10.135, 10.036, 9.846], [4.76, 9.273, 11.863], [4.597, 8.189, 5.805], [6.177, 4.528, 7.743], [0.676, 4.201, 8.37], [3.847, 1.831, 9.888], [8.748, 3.639, 7.646], [8.982, 10.395, 5.138], [8.825, 7.362, 14.414], [6.99, 6.082, 9.906], [1.889, 9.407, 6.706], [8.011, 6.479, 7.629], [9.77, 2.215, 9.58], [7.827, 0.56, 8.958], [2.176, 4.246, 9.028], [4.516, 2.015, 8.41], [4.772, 1.078, 13.469], [9.978, 0.842, 7.354], [9.97, 1.032, 5.738], [5.452, 10.163, 7.454], [8.366, 7.775, 5.315], [2.552, 2.894, 9.896], [2.732, 6.909, 7.011], [3.595, 8.011, 9.896], [0.962, 0.732, 5.13], [2.244, 2.261, 15.142], [3.548, 0.206, 9.937], [4.389, 9.356, 10.338], [9.45, 2.54, 5.379], [2.49, 1.681, 6.868], [4.753, 3.032, 15.487], [7.912, 9.303, 5.656], [5.634, 1.972, 12.494], [6.024, 9.408, 9.716], [9.066, 6.73, 6.37], [8.501, 6.191, 10.542], [4.341, 6.862, 6.666], [4.889, 5.607, 5.761], [3.14, 3.504, 15.544], [9.337, 5.275, 5.688], [9.726, 3.715, 8.928], [7.071, 1.259, 12.138], [0.046, 7.358, 6.7], [2.321, 5.662, 9.85], [9.254, 4.802, 10.062], [7.828, 9.237, 7.29], [9.54, 9.429, 21.41], [9.692, 7.59, 17.257], [1.386, 2.488, 19.221], [0.153, 0.679, 21.131], [6.872, 7.679, 22.501], [5.721, 2.429, 22.941], [4.281, 2.427, 21.421], [2.912, 9.421, 22.883], [9.393, 9.445, 19.207], [0.468, 5.93, 22.946], [9.972, 9.098, 12.41], [5.721, 5.932, 22.941], [3.747, 0.922, 17.197], [9.342, 5.904, 19.355], [6.873, 4.18, 22.506], [2.911, 5.924, 22.894], [4.022, 9.773, 19.291], [0.154, 4.178, 21.134], [9.538, 2.43, 21.413], [2.693, 7.325, 18.733], [2.875, 0.678, 20.936], [5.401, 4.177, 21.125], [2.912, 2.42, 22.9], [9.438, 1.781, 14.287], [9.539, 5.93, 21.409], [3.11, 3.815, 17.152], [0.469, 2.427, 22.95], [2.826, 4.84, 14.684], [8.752, 2.384, 19.117], [9.425, 4.327, 17.127], [6.897, 9.164, 18.421], [2.329, 4.16, 19.015], [5.556, 6.018, 17.795], [4.015, 5.673, 19.196], [-0.03, 9.502, 17.261], [5.402, 7.676, 21.115], [4.284, 5.925, 21.42], [2.878, 7.665, 20.935], [8.16, 2.433, 22.878], [8.22, 7.538, 18.766], [8.888, 0.241, 16.856], [1.423, 5.884, 18.99], [1.621, 7.675, 22.52], [1.619, 4.174, 22.526], [8.129, 4.179, 20.922], [4.248, 9.501, 15.643], [5.006, 2.563, 17.591], [8.128, 0.683, 20.921], [6.869, 0.68, 22.504], [6.845, 6.052, 19.322], [2.424, 0.804, 18.778], [8.16, 9.43, 22.871], [9.169, 5.982, 16.025], [0.934, 0.76, 17.463], [8.051, 0.51, 18.665], [2.876, 4.167, 20.942], [0.47, 9.427, 22.948], [4.286, 9.426, 21.412], [6.261, 6.469, 13.598], [1.621, 0.675, 22.522], [4.016, 2.503, 19.294], [0.157, 7.68, 21.126], [8.2, 4.336, 18.774], [5.721, 9.429, 22.934], [8.161, 5.933, 22.873], [1.853, 9.048, 18.052], [8.131, 7.677, 20.919], [6.273, 1.05, 17.804], [7.455, 6.546, 17.008], [5.399, 0.679, 21.119], [6.082, 4.704, 14.611], [5.076, 9.704, 17.64], [3.766, 0.923, 15.074], [7.259, 8.713, 12.958], [8.979, 10.223, 14.276], [0.552, 9.222, 15.345], [7.997, 4.66, 14.81], [-0.112, 2.299, 16.196], [2.452, 8.704, 15.929], [6.078, 3.456, 13.016], [6.374, 3.979, 17.804], [0.346, 7.879, 13.87], [1.2, 7.844, 11.185], [4.722, 8.193, 13.836], [8.47, 3.068, 13.007], [4.555, 7.764, 17.782], [8.371, 6.181, 12.141], [6.623, 9.947, 11.718]]}, "run_times": ["melt and quench of 2 cells with the learned potential PET-MAD, 64 runs (160 atoms): 2,110 to 10,808 s each on 4 vCPUs (AMD EPYC, Intel Xeon).", "r²SCAN relaxation, 128 runs (160 atoms): 82 to 822 s each on 16 vCPUs (AMD EPYC, Intel Xeon).", "HSE06 single point, 4 runs (160 atoms): 378 to 899 s each on 16 vCPUs (AMD EPYC, Intel Xeon)."]}